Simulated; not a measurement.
{"formula": "Ti2Mo4Ga3C3", "space_group": "C2/c", "property": "electric field gradients and quadrupole couplings", "method": {"name": "r²SCAN", "program": "dft", "known_error": "In our tests on 74 crystals, 83 quadrupole couplings of various elements lay typically 10% from the measured ones, and within 25% four times in five, though small ones can be far off."}, "notes": ["The gradients are for atoms at rest. Vzz is the tensor's principal value of largest size. A coupling is the size of eQVzz/h, for the isotope's tabulated quadrupole moment Q (Stone, IAEA, INDC(NDS)-0833, 2021). A site's number counts its element's sites in the structure's order."], "caution": "Some of these results are doubtful; see the notes after them.", "values": {"sites": {"Ti": {"Vzz_1e21_V_per_m2": -0.75, "asymmetry": 0.63, "isotope": "49Ti", "quadrupole_coupling_size_MHz": 4.46, "highest_NQR_line_MHz": 0.917}, "Mo1": {"Vzz_1e21_V_per_m2": 1.61, "asymmetry": 0.68, "isotope": "95Mo", "quadrupole_coupling_size_MHz": 0.854, "highest_NQR_line_MHz": 0.238}, "Mo2": {"Vzz_1e21_V_per_m2": 1.59, "asymmetry": 0.9, "isotope": "95Mo", "quadrupole_coupling_size_MHz": 0.847, "highest_NQR_line_MHz": 0.228}, "Ga1": {"Vzz_1e21_V_per_m2": -13.2, "asymmetry": 0.16, "Vzz_axis": "at 38° to its shortest bond (to Mo)", "isotope": "69Ga", "quadrupole_coupling_size_MHz": 54.8, "highest_NQR_line_MHz": 27.5}, "Ga2": {"Vzz_1e21_V_per_m2": -13.1, "asymmetry": 0.11, "Vzz_axis": "at 38° to its shortest bond (to Mo)", "isotope": "69Ga", "quadrupole_coupling_size_MHz": 54.0, "highest_NQR_line_MHz": 27.1}, "C1": {"Vzz_1e21_V_per_m2": -0.11, "asymmetry": 0.67}, "C2": {"Vzz_1e21_V_per_m2": 0.26, "asymmetry": 0.23}}}, "structure": {"cell": {"a": 9.169, "b": 5.307, "c": 13.445, "beta": 103.19}, "sites": [["Ti", "8f", 0.0532, 0.0838, 0.9082], ["Mo", "8f", 0.1122, 0.4179, 0.0859], ["Mo", "8f", 0.2206, 0.4166, 0.4141], ["Ga", "4e", 0, 0.5689, 0.25], ["Ga", "8f", 0.1736, 0.0901, 0.2493], ["C", "4c", 0.25, 0.25, 0], ["C", "8f", 0.0814, 0.2436, 0.5]], "relaxed_in": "r²SCAN", "starting_structure": "a calculated one from the Open Quantum Materials Database"}, "ground_state": {"method": "r²SCAN", "program": "dft", "energy_above_hull_meV_per_atom": 53, "magnetic_order": "none"}, "notes_on_the_results": {"notes": ["By Löwdin's projections, Ga1's p orbital along the axis of Vzz holds 0.98 electrons, and the two across it 0.65 each on average; Ga2's p orbital along the axis of Vzz holds 0.98 electrons, and the two across it 0.65 each on average. These counts move charge from anions to cations, so they compare only between sites with like neighbours, and to about 0.03 electron. In our tests such counts followed large changes of a gradient, but not always those of about 10%.", "At Ti, Mo1, Mo2, C1 and C2, a coarser mesh of k-points may change the gradient by up to a quarter, or by 0.04 × 10²¹ V/m² where it is small.", "Where the asymmetry is near 1, Vzz's sign and axis say little."]}, "run_times": {"this_property": ["r²SCAN single point with electric field gradients, 2 runs (24 atoms): 32 s (300 k-points) and 74 s (576 k-points) on 16 vCPUs.", "r²SCAN single point (24 atoms, 300 k-points): 39 s on 16 vCPUs (AMD EPYC).", "Together these used 39 vCPU-minutes."]}}